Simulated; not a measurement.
{"formula": "CaInGa", "space_group": "C2/m", "property": "optical response and colour of a metal", "method": {"name": "r²SCAN", "program": "dft", "known_error": "In our tests on 21 metals, its reflectance near 633 nm missed the measured one by 4 percentage points in the median, but by 19 to 28 in copper, TiN and AuAl₂, and in an earlier test by 38 in VN."}, "notes": ["The spectrum is that of independent particles, without local fields or spin–orbit coupling. The free electrons' damping isn't calculated, but taken as 0.1 eV. The transitions between bands are smeared by 0.1 eV, and their lifetimes, which would smooth peaks and dips, are left out.", "A reflectance is a flat surface's at normal incidence, and the colour is that of its mirror reflection in daylight. They and ε are means over polarisations. The film is free-standing and has that mean ε, and the sunlight is AM1.5G. The sphere is far smaller than the wavelength, and a value for a range is a mean over photon energy.", "The lowest plasmon is taken as the first energy at which ε₁ rises through zero with an ε₂ under 2, or under 5 if that zero is sharp. The strongest peak of energy loss can lie far higher. Over 8 eV ε₁ often grazes zero, so the plasmon can be many eV wide, and another zero could have counted. Its energy hasn't been tested against measurement."], "structure": {"cell": {"a": 11.025, "b": 4.58, "c": 7.524, "beta": 130.44}, "sites": [["Ca", "4i", 0.0578, 0, 0.3134], ["In", "4i", 0.3307, 0, 0.9072], ["Ga", "4i", 0.3511, 0, 0.3116]], "relaxed_in": "r²SCAN", "starting_structure": "a calculated one from the Alexandria database"}, "values": {"unscreened_plasma_energy_of_free_electrons_eV": 3.81, "least_unscreened_plasma_energy_over_polarisations_eV": 2.95, "polarisation_of_plasmon_and_onset": "in the direction in which the crystal conducts best", "lowest_plasmon_eV": 12.14, "interband_onset_eV": null, "reflectance_percent": {"450 nm": 62, "550 nm": 61, "633 nm": 57, "650 nm": 56}, "permittivity_at_633_nm": {"ε1": 7.6, "ε2": 29}, "interband_ε2": {"0.5 eV": 29, "0.75 eV": 28, "1 eV": 28, "1.25 eV": 24, "1.5 eV": 27, "2 eV": 30, "3 eV": 16, "5 eV": 4.9}, "colour_CIELAB": {"L*": 82, "a*": -2, "b*": -1, "C*": 3}, "sunlight_absorbed_by_an_opaque_piece_percent": 41, "daylight_through_a_10_nm_film_percent": 14, "width_of_hyperbolic_range_eV": 0.0, "absorption_of_a_small_sphere_in_water_um2_per_um3": {"400 to 700 nm": 11, "700 to 1350 nm": 4.5}, "mean_interband_ε2_from_800_to_2500_nm": 27}, "ground_state": {"method": "r²SCAN", "program": "dft", "energy_above_hull_meV_per_atom": 58, "magnetic_order": "none"}, "notes_on_the_results": {"notes": ["The free electrons' plasma energy is 3.81 eV (4.4 nearly perpendicular to the bc plane, 3.9 along b and 2.9 at 6° from c). The plasmon is given for light polarised in the direction in which the crystal conducts best. That polarisation's ε₁ first rises through zero at 1.11 eV, but with an ε₂ of 33 that is too damped to count as a plasmon. The lowest zero that is sharp, or has little loss, is the plasmon at 12.14 eV.", "Up to 8 eV, the mean ε₂ of the transitions between bands has a local peak of 32 at 2.1 eV. For light polarised in the direction in which the crystal conducts best, the ε₂ of the transitions between bands is already over 1 at 0.3 eV, the lowest energy that is looked at, so no onset is given. A clear window, in which it stays under 1 just above the plasmon, is looked for only where the plasmon lies under 5 eV.", "At 633 nm, depending on the polarisation, the reflectance runs from 55 to 58%, a contrast of 3 points.", "The absorption of a small sphere of it in water has no strong, clear peak between 0.5 and 5 eV, but rises to 108 μm² per μm³ by 5 eV. The sphere's plasmon needs ε₁ near −3.5 and a small ε₂.", "From 0.43 eV to 1.11 eV, ε₁ is negative for one polarisation and positive for another, and that is the widest of several such stretches. But to count as hyperbolic it has to be larger in size than ε₂ in both, and no such range is 0.05 eV wide. Within that stretch it comes nearest at 0.52 eV, where ε is −33 + 35i along b and 13 + 32i at 6° from c."]}, "run_times": {"this_property": ["r²SCAN single point with independent-particle optics (6 atoms, 450 k-points, 88 bands, k·p interpolation between the k-points): 2.2 min on 4 vCPUs (Intel Xeon)."]}}